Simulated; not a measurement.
{"formula": "Tb2O2Se", "space_group": "P-3m1", "property": "band gap", "method": {"name": "HSE06, without phonons or spin–orbit coupling", "program": "our DFT code", "known_error": "In our tests on six semiconductors with 4f electrons in the core, HSE06's gap was narrower than the measured one, mostly an edge of absorption, by 0.35 eV on average and by up to 0.6."}, "notes": ["Real 4f levels can lie within the gap, and absorb light below it.", "The remaining notes are on the crystal's structure and ground state.", "Tb is calculated as trivalent, with its 4f electrons held in the core, so their moment and levels are left out. Its PAW file is pslibrary's, regenerated with an added f projector that was set by agreement with VASP."], "values": {"band_gap_eV": 3.13, "gap_type": "indirect", "valence_top_at": "A", "conduction_bottom_at": "K", "least_direct_gap_eV": 3.38, "least_direct_gap_at": "Γ"}, "structure": {"cell": {"a": 3.85, "c": 6.822}, "sites": [["Tb", "2d", "1/3", "2/3", 0.2907], ["O", "2d", "1/3", "2/3", 0.6253], ["Se", "1a", 0, 0, 0]], "relaxed_in": "r²SCAN", "starting_structure": "a calculated one from the Materials Project"}, "ground_state": {"method": "r²SCAN", "program": "our DFT code", "energy_above_hull_meV_per_atom": 0, "band_gap_eV": 2.52, "magnetic_order_without_4f_moments": "none"}, "notes_on_the_results": {"notes": ["The remaining notes are on the crystal's structure and ground state.", "Tb's filled 4f level can really lie above the anions' bands, and narrow the gap greatly. Tb₂O₃'s measured optical gap is 3.8 eV (quoted by Gillen et al., arXiv:1208.0503), while in our test HSE06 gave 5.1 with Tb's 4f shell frozen."]}, "run_times": {"this_property": ["Our DFT code, HSE06 single point (5 atoms, 144 k-points): 14 s on 16 vCPUs (Intel Xeon 6975P-C)."]}}